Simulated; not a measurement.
{"material": "amorphous Si₂₁S₅₈Se₂₁", "family": "infrared chalcogenide glasses", "design": {"base": "S", "second": "Si", "second_percent": 21, "third": "Se", "third_percent": 21, "fourth": null, "fourth_percent": 0}, "nominal_atomic_percent": {"S": 58.0, "Se": 21.0, "Si": 21.0}, "method": "One cell of this glass, which learned potentials quenched from the melt and DFT then relaxed. One cell's values scatter about the glass's. The melts were cooled under a load, which was chosen to bring six trial glasses near their measured densities. So fast a quench leaves more disorder than a real glass has, and the composition may really crystallise or unmix. VASP then calculated the cells in r²SCAN+rVV10 at one k-point, without spin. A learned potential proposes how the ions follow a strain or a field, and directions in which it slides are pinned. That can leave one cell's modulus a fifth too high. The moduli are Voigt's averages, an upper bound. Neighbours are counted within 0.4 Å of the sum of their covalent radii but not across four-membered rings, and their means are over the atoms. The mean bond length averages each kind of bond's median. The formation energy is from the elements' crystals and molecules, with no correction. The electrons' responses are plain r²SCAN's. The spectrum is of independent electrons on a finer mesh, with the empty bands raised by HSE06's shift. Tauc's line is fitted where α is 100,000 to 400,000 per cm. The index is at 1550 nm, from that spectrum alone. The index leaves out the defects' absorption, below the Tauc gap or under 0.25 eV in r²SCAN. A nearly gapless cell's index can be a fifth from the others'.", "check_against_measurements": {"summary": "Against measurements on chalcogenide films and glasses, this method's mean error, and its root-mean-square error in a change, were: density 3% low and 4% (32 cases, and 1 with no value); Young's modulus 14% low and 20% (32 cases); index 7% high and 11% (18 cases); dielectric constant κ 4% high and 24% (8 cases, and 2 with no value); Tauc gap 22% low and 29% (27 cases). Over amorphous materials of all sorts, they were 1% high and 2% for 50 bond lengths, and 1% high and 13% for 53 coordination numbers. Between like materials the Tauc gap did no better than predicting no change. There were too few cases to judge dielectric constant κ. No formation energy or thermal conductivity was compared.", "properties": {"density": {"bar": "met", "least_change_taken_as_resolved": "10%"}, "Young's modulus": {"bar": "missed, with an error in a change of 20%, against a bar of 13% and 44% for predicting no change", "least_change_taken_as_resolved": "22%"}, "refractive index": {"bar": "missed, with an error in a change of 11%, against a bar of 3.5% and 22% for predicting no change", "least_change_taken_as_resolved": "13%"}, "mean bond length": {"bar": "missed, with an error in a change of 2.7% among films, against a bar of 2% and 22% for predicting no change", "least_change_taken_as_resolved": "4%"}, "mean coordination number": {"bar": "missed, with an error in a change of 13% (15% among films), against a bar of 10% and 69% for predicting no change", "least_change_taken_as_resolved": "17%"}}, "failed": {"Tauc gap, between like materials": "an error in a change of 29%, against a bar of 9% and 24% for predicting no change"}}, "atoms_in_the_cell": {"S": 58, "Se": 21, "Si": 21}, "density_g_per_cm3": 2.362, "youngs_modulus_gpa": 10.832, "mean_coordination": 2.42, "mean_bond_length_angstrom": 2.164, "formation_energy_ev_per_atom": -0.35, "static_dielectric_constant": 4.814, "refractive_index": 1.953, "tauc_gap_ev": 2.527, "bulk_modulus_gpa": 6.898, "shear_modulus_gpa": 4.374, "electronic_dielectric_constant": 3.948, "hse06_gap_between_levels_at_gamma_ev": 2.897, "failures": [], "structure_from_the_learned_potential": {"cubic_cell_side_angstrom": 14.243, "positions_angstrom": {"S": [[13.648, 11.275, 1.734], [12.103, 1.301, 7.493], [8.316, 1.396, 2.311], [3.599, 10.697, 6.096], [3.573, 11.018, 10.972], [7.542, 0.775, 0.501], [2.532, 12.147, 7.117], [12.228, 1.396, 10.733], [12.975, 13.681, 4.895], [5.76, 11.54, 1.446], [1.051, 5.272, 8.977], [4.811, 9.08, 3.337], [10.317, 0.984, 2.146], [1.701, 3.576, 1.48], [7.763, 5.418, 7.774], [7.712, 8.429, 1.671], [0.186, 10.373, 5.158], [1.486, 6.935, 3.372], [12.164, 8.192, 10.273], [10.285, 8.263, 6.593], [3.868, 1.503, 7.361], [6.413, 2.978, 5.655], [11.419, 6.477, 4.021], [7.044, 9.356, 6.799], [12.736, 10.47, 12.739], [4.18, 2.832, 13.49], [0.056, 4.199, 7.502], [4.599, 7.761, 10.505], [3.554, 0.284, 10.708], [4.514, 4.903, 8.009], [6.061, 12.934, 12.45], [11.006, 11.114, 5.111], [8.006, 10.847, 4.031], [10.912, 6.62, 7.637], [12.657, 7.237, 8.533], [12.175, 6.808, 11.804], [7.032, 10.276, 10.398], [5.117, 4.491, 1.851], [10.437, 13.166, 2.401], [11.829, 13.463, 13.557], [2.642, 11.992, 2.97], [9.499, 0.096, 5.476], [13.857, 3.542, 4.307], [13.257, 5.752, 1.032], [5.921, 6.171, 7.189], [2.605, 9.829, 0.611], [0.617, 6.879, 5.279], [10.895, 8.173, 0.958], [0.003, 1.195, 10.78], [3.364, 6.297, 13.569], [11.686, 2.515, 9.062], [5.556, 9.096, 13.307], [9.649, 8.962, 2.361], [6.985, 11.13, 5.792], [7.775, 5.984, 4.31], [9.815, 3.68, 5.363], [5.681, 12.96, 8.828], [1.538, 9.002, 8.178]], "Se": [[0.804, 2.992, 11.817], [8.907, 13.405, 10.596], [9.928, 2.543, 12.681], [1.22, 12.979, 13.74], [3.733, 9.104, 7.623], [10.756, 11.991, 10.269], [2.916, 4.116, 4.962], [10.394, 14.093, 7.478], [9.062, 10.999, 13.404], [6.506, 2.22, 9.363], [13.333, 11.731, 8.038], [6.576, 5.615, 12.807], [4.078, 1.096, 2.652], [9.699, 4.254, 11.146], [9.853, 4.632, 1.658], [2.232, 3.87, 10.183], [0.033, 7.574, 1.89], [1.889, 0.778, 3.535], [10.084, 6.297, 12.276], [8.931, 9.333, 7.984], [7.59, 2.443, 13.339]], "Si": [[6.619, 9.983, 2.633], [9.715, 5.205, 3.864], [10.934, 13.145, 4.463], [12.921, 11.727, 5.785], [4.749, 12.767, 10.742], [0.832, 4.777, 5.594], [11.404, 6.277, 1.896], [1.465, 11.531, 1.254], [4.847, 4.799, 14.006], [7.735, 11.827, 11.727], [1.519, 3.014, 3.538], [13.39, 12.084, 13.997], [4.867, 0.676, 9.051], [4.98, 7.205, 12.531], [3.959, 10.58, 2.076], [3.721, 2.931, 1.339], [5.389, 2.992, 7.525], [5.189, 9.66, 11.286], [7.904, 4.502, 5.836], [0.915, 10.752, 7.142], [11.042, 11.753, 12.503]]}}, "structure_relaxed_by_dft": {"cubic_cell_side_angstrom": 14.241, "positions_angstrom": {"S": [[13.646, 11.276, 1.739], [12.14, 1.242, 7.519], [8.297, 1.391, 2.316], [3.583, 10.682, 6.105], [3.572, 11.005, 10.948], [7.513, 0.769, 0.513], [2.536, 12.137, 7.119], [12.229, 1.418, 10.77], [12.972, 13.669, 4.886], [5.771, 11.547, 1.455], [1.025, 5.312, 8.97], [4.824, 9.058, 3.311], [10.294, 0.972, 2.146], [1.707, 3.577, 1.471], [7.782, 5.437, 7.79], [7.745, 8.433, 1.678], [0.217, 10.372, 5.145], [1.484, 6.98, 3.409], [12.151, 8.156, 10.299], [10.27, 8.245, 6.55], [3.832, 1.497, 7.361], [6.401, 2.99, 5.659], [11.408, 6.483, 4.004], [7.026, 9.347, 6.783], [12.706, 10.46, 12.763], [4.19, 2.829, 13.484], [0.071, 4.199, 7.499], [4.606, 7.741, 10.508], [3.552, 0.283, 10.719], [4.494, 4.92, 7.997], [6.048, 12.92, 12.448], [11.011, 11.102, 5.112], [8.008, 10.853, 4.042], [10.916, 6.627, 7.604], [12.642, 7.245, 8.535], [12.186, 6.775, 11.82], [7.025, 10.282, 10.37], [5.129, 4.465, 1.863], [10.446, 13.159, 2.391], [11.818, 13.468, 13.554], [2.656, 12.0, 2.967], [9.509, 0.108, 5.477], [13.857, 3.565, 4.286], [13.276, 5.769, 1.051], [5.93, 6.187, 7.228], [2.613, 9.841, 0.601], [0.617, 6.882, 5.307], [10.917, 8.171, 0.926], [0.005, 1.187, 10.832], [3.389, 6.296, 13.586], [11.7, 2.481, 9.067], [5.571, 9.111, 13.288], [9.688, 9.008, 2.31], [6.954, 11.118, 5.781], [7.769, 5.983, 4.323], [9.812, 3.687, 5.379], [5.681, 12.976, 8.828], [1.568, 8.987, 8.176]], "Se": [[0.824, 3.02, 11.787], [8.881, 13.4, 10.572], [9.857, 2.491, 12.626], [1.209, 12.977, 13.738], [3.768, 9.095, 7.62], [10.762, 12.01, 10.262], [2.924, 4.122, 4.948], [10.422, 14.056, 7.463], [9.045, 11.007, 13.394], [6.463, 2.266, 9.357], [13.319, 11.699, 8.028], [6.609, 5.627, 12.837], [4.077, 1.102, 2.673], [9.659, 4.235, 11.126], [9.828, 4.637, 1.658], [2.242, 3.914, 10.158], [0.028, 7.598, 1.925], [1.89, 0.78, 3.555], [10.107, 6.24, 12.324], [8.918, 9.343, 7.939], [7.531, 2.422, 13.335]], "Si": [[6.625, 9.979, 2.633], [9.707, 5.201, 3.871], [10.936, 13.131, 4.461], [12.934, 11.711, 5.766], [4.745, 12.759, 10.736], [0.838, 4.771, 5.588], [11.397, 6.28, 1.888], [1.47, 11.531, 1.261], [4.867, 4.792, 14.014], [7.717, 11.823, 11.711], [1.522, 3.017, 3.527], [13.374, 12.082, 14.002], [4.847, 0.685, 9.052], [4.998, 7.205, 12.542], [3.969, 10.582, 2.068], [3.726, 2.924, 1.336], [5.345, 2.997, 7.503], [5.189, 9.648, 11.264], [7.898, 4.512, 5.853], [0.924, 10.732, 7.135], [11.037, 11.763, 12.5]]}}, "run_times": ["melt and quench on a learned NEP in LAMMPS, and an anneal on PET-MAD-S 1.6, 6 runs (100 atoms): 685 to 1,274 s each on 4 vCPUs (AMD EPYC, Intel Xeon).", "r²SCAN+rVV10 relaxation in VASP, 6 runs (100 atoms): 217 to 918 s each on 16 vCPUs (AMD EPYC, Intel Xeon).", "r²SCAN response to a field in VASP, 4 runs (100 atoms): 801 to 1,768 s each on 16 vCPUs (AMD EPYC, Intel Xeon).", "r²SCAN+rVV10 force constants in VASP, 4 runs (100 atoms): 435 to 856 s each on 16 vCPUs (AMD EPYC, Intel Xeon).", "r²SCAN+rVV10 elastic constants in VASP, 5 runs (100 atoms): 698 to 1,050 s each on 16 vCPUs (AMD EPYC, Intel Xeon).", "HSE06 levels in VASP, 4 runs (100 atoms): 144 to 190 s each on 16 vCPUs (AMD EPYC, Intel Xeon).", "r²SCAN optical spectrum in VASP, 4 runs (100 atoms): 377 to 925 s each on 16 vCPUs (AMD EPYC, Intel Xeon).", "r²SCAN+rVV10 elastic constants in VASP, with no result: 759 s on 16 vCPUs (Intel Xeon)."]}